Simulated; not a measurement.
{"formula": "Lu0.5Gd1.5O3", "space_group": "Ia-3", "property": "random alloy", "of": {"alloy": "(Lu1-xGdx)2O3", "x": 0.75}, "method": {"name": "r²SCAN on a special quasirandom cell of 40 atoms, at 0 K and without the entropy of mixing; the gap is HSE06's without spin–orbit coupling, from that cell's highest filled level to its lowest empty one", "program": "The DFT code, and icet 4.0 for the arrangement"}, "notes": ["The gap is that of one small arrangement, whose outermost levels may lie on a few atoms, so it can differ in a larger cell.", "r²SCAN can choose the wrong magnetic order for an end member, or give one to a crystal that really has none.", "The cell holds only 4 Lu atoms, so it is a rough stand-in for a random alloy.", "The distances are means over each shared site's 6 nearest atoms.", "Lu is spread evenly over 2 kinds of site, though real atoms may prefer one.", "The formation energy is relative to ferromagnetic hcp Gd, hcp Lu (ferromagnetic in r²SCAN, unlike the real metal; the moments lower it by about 25 meV per atom) and O₂ molecules."], "structure": {"cell": {"a": 10.689}, "sites": [[{"Lu": 0.25, "Gd": 0.75}, "8a", 0, 0, 0], [{"Lu": 0.25, "Gd": 0.75}, "24d", 0.2817, 0, 0.25], ["O", "48e", 0.0989, 0.141, 0.6294]], "relaxed_in": "r²SCAN", "starting_structure": "one between the relaxed Lu2O3 and Gd2O3, both begun in the structure of Lu2O3, which is a calculated one from the Materials Project"}, "values": {"band_gap_eV": 5.18, "mixing_energy_meV_per_atom": 6.9, "interaction_parameter_eV_per_shared_site": 0.092, "formation_energy_eV_per_atom": -3.749, "net_spin_moment_μB_per_atom": 0.0, "mean_sizes_of_spin_moments_in_atomic_spheres_μB": {"Gd": 6.85}, "density_g_per_cm3": 8.08, "volume_Å3_per_atom": 15.27, "volume_above_vegards_law_percent": 0.0, "mean_nearest_neighbour_distances_Å": {"Lu–O": 2.25, "Gd–O": 2.32}}, "ground_state": {"method": "r²SCAN", "program": "dft", "energy_above_hull_meV_per_atom": 7}, "notes_on_the_results": {"notes": ["The cell's spins were started in the ferrimagnetic order that was found for Gd2O3. No other start was tried, so a lower state may exist, and a real alloy's spins may be disordered. The mixing energy is taken from each end member's own lowest state, which for Lu2O3 has no moments.", "The structure is the supercell's average, in Lu2O3's symmetry, and the atoms lie up to 0.10 Å from its sites. A learned potential took the relaxation's first steps, and DFT finished it.", "Another structure of this formula, one built by analogy in space group R-3, lies 3 meV per atom below the crystal, which counts as a tie, and has nearly the same volume."], "on_the_method": {"known_error": "In our tests on crystals other than halides to which it gave 4 to 6 eV, HSE06 missed 14 measured band gaps by 0.4 eV on average, nearly always too narrow, and 28 edges of absorption by as much, either way."}}, "run_times": {"this_property": ["The learned potential PET-MAD, first guess at the structure, which DFT may not use (40 atoms): 12 s on 4 vCPUs (Intel Xeon).", "r²SCAN single point, 2 runs (40 atoms, spin-polarised): 59 s (16 k-points, light settings) and 63 s (3×3×3 k-mesh) on 4 vCPUs (AMD EPYC).", "r²SCAN single point, 60 runs: from 15 s (40 atoms, 5×5×5 k-mesh) to 9.0 min (40 atoms, 4×4×4 k-mesh, spin-polarised) on 16 vCPUs, summing to 1.9 h.", "r²SCAN relaxation, 3 runs (40 atoms, 3×3×3 k-mesh): from 47 s (5 steps) to 14 min (spin-polarised, 5 steps) on 16 vCPUs (AMD EPYC), summing to 17 min.", "r²SCAN single point with band energies, 5 runs (40 atoms): from 21 s (3×3×3 k-mesh, bands at 25 k-points) to 14 min (4×4×4 k-mesh, bands at 80 k-points, spin-polarised) on 16 vCPUs, summing to 28 min.", "r²SCAN single point with band energies (40 atoms, 3×3×3 k-mesh, bands at 2 k-points): 42 s on 4 vCPUs (Intel Xeon).", "The learned potential PET-OMat, first guess at the structure, which DFT may not use (40 atoms): 8 s on 4 vCPUs (Intel Xeon).", "The learned potential PET-OMat, relaxations of the shaken end members, with the choice of their supercell (40 atoms): 16 s on 4 vCPUs (Intel Xeon).", "icet and the learned potential PET-OMat, search for a special quasirandom structure, and its relaxation to start DFT from (40 atoms): 25 s on 4 vCPUs (Intel Xeon).", "HSE06 single point (40 atoms, 2×2×2 k-mesh, spin-polarised): 8.2 min on 32 vCPUs (AMD EPYC).", "Together these used 47 vCPU-hours.", "Its runs, timed or not, include those on its pure end members."]}}